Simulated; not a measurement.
{"material": "amorphous SiO₂/largely crystalline HfO₂ with an oxide layer of 75% Mo and 25% Sc", "family": "dipole layers between amorphous silica and largely crystalline hafnia", "design": {"dopant": "Sc", "codopant": "Mo", "share": 75}, "added_cations_1e14_per_cm2": {"Mo": 5.44, "Sc": 1.81}, "method": "Learned potentials made this structure. NEP89 quenched the two films, and PET-MAD relaxed them, and then, with every mass set to 25 u, melted the middle of the stack at 5000 K, held it at 3200 K for 4.5 ps, cooled it to 1400 K in 9 ps and then to 100 K, and relaxed it. r²SCAN at 500 eV (PAW, Γ point, dipole correction) then relaxed it for up to 12 steps, towards 0.12 eV/Å. Atoms tagged 0 stayed where the potentials put them, and those tagged 2 moved as one body. The undoped stacks' and crystalline oxides' values were calculated beforehand in the DFT code, with the same PAW files. A threshold shift is the vacuum step of a blank, which is the same stack with a layer of HfO₂, less this stack's.", "check_against_measurements": "This method missed its check: for six elements, differences between mean shifts were 0.32 V off, where 0.25 was allowed and predicting no change gives 0.44. That supports a large change's direction, and not its size. The other quantities are unchecked. No measured shift was compared for Mo. Measured with Sc alone, in other stacks: −0.05 V for a whole film of its oxide, with fixed charge taken out (Adachi et al., ECS Transactions 11(4), 157, 2007).", "limits": "There is no silicon channel, gate metal or fixed charge, and the layer was put at the interface by hand. The potentials have no explicit long-range electrostatics. PET-MAD's energies favour large dipoles more than r²SCAN's do, so it probably exaggerates differences between layers. The slab's free faces can set its gap. The melt's height is fixed by an assumed volume for each oxide, which the added thickness mostly repeats.", "note": "This is one small glass. Its step scatters from glass to glass by 0.6 to 1.2 V, depending on the layer, so only the mean of many is a prediction. A state's shares are as the DFT code divides it among the atoms, and another division would give other shares.", "zero_of_the_shifts": "The blank only adds HfO₂ to HfO₂, which should shift nothing, yet its vacuum step lies 0.26 ± 0.05 V from that of the stack with no layer, for an unknown cause. So the zero of these shifts is unsure by about that much, and those from the blank were mostly more negative than the measured ones. This layer's mean shift is negative from the blank and positive from the stack with no layer, so the calculation doesn't show which way it moves a threshold.", "threshold_shift_of_all_cells_V": {"mean": -0.142, "standard_error": 0.07, "cells": 127, "mean_from_the_stack_with_no_layer": 0.121}, "r2SCAN": {"vacuum_step_hafnia_less_silica_eV": -0.765, "slab_gap_eV": 1.581, "highest_filled_state_shares": {"Si": 0.05, "O": 0.95, "Hf": 0.0, "Mo": 0.0, "Sc": 0.0}, "lowest_empty_state_shares": {"Si": 0.01, "O": 0.39, "Hf": 0.02, "Mo": 0.59, "Sc": 0.0}, "threshold_shift_V": 0.369, "largest_force_left_eV_per_angstrom": 0.07, "dopants": {"Mo": {"effective_coordination_number": 4.36, "oxygen_bond_angstrom": 1.823, "share_of_its_oxygens_on_Si": 0.08, "share_of_its_oxygens_on_Hf": 0.65}, "Sc": {"effective_coordination_number": 4.34, "oxygen_bond_angstrom": 2.056, "share_of_its_oxygens_on_Si": 0.25, "share_of_its_oxygens_on_Hf": 0.5}}, "Si_O_Si_bridges": 45, "oxygens_on_one_Si": 6, "O_O_bonds": 0}, "structure_from_the_learned_potentials": {"cell_angstrom": [10.5, 10.5, 31.0], "elements": "Si O O Si Si Si Si O O Si Si O Si O O O O O O Si O O Si O O O O Si O Si O Si O O O O O O Si O O O Si O Si O Si Si O Si O Si Si O O Si O O O O O O O Si O Si O O O O O O O O O O Hf O O O O O O Hf Hf O Hf Hf Hf Hf O Hf O O Hf Hf Hf O O O O O O Hf Hf O O O O O O O Hf O O Hf O O O O O Hf O Hf O O O O O O O Hf O Hf O Hf Hf O O O Hf O Hf Hf O O O Mo O O O O O O O Sc O O O Mo O Mo O Sc O O O Mo Mo O O Mo O", "tags": "11100111110010101000110110011010100010101011100001110010100110110111010111121121121111111211121121112122112111212211122121112212122112112111221111111111111111111111111111111", "positions_angstrom": [[0.018, 10.21, 13.598], [5.839, 4.882, 13.084], [3.272, 8.355, 11.624], [3.596, 3.694, 6.479], [5.059, 10.08, 8.299], [7.241, 4.95, 12.211], [1.574, 5.371, 12.554], [9.571, 3.412, 15.346], [9.855, 6.407, 18.876], [1.72, 8.381, 12.094], [6.963, 6.134, 8.067], [6.933, 4.547, 8.357], [9.803, 9.424, 10.797], [4.485, 0.013, 5.089], [3.76, 3.586, 14.388], [4.47, 0.942, 7.603], [2.238, 1.955, 12.425], [0.477, 1.61, 7.746], [4.698, 9.013, 7.152], [1.615, 8.083, 6.938], [3.157, 5.068, 12.459], [10.346, 5.93, 9.168], [4.222, 6.594, 6.432], [9.247, 3.688, 9.789], [7.129, 4.022, 10.925], [10.227, 4.294, 7.088], [6.672, 10.283, 8.466], [4.475, 9.342, 11.184], [4.64, 2.887, 12.015], [5.058, 1.201, 6.086], [1.873, 3.088, 16.201], [3.952, 9.093, 5.688], [9.991, 10.475, 9.579], [4.401, 7.62, 5.152], [2.312, 8.982, 5.729], [0.42, 6.954, 6.866], [1.396, 6.951, 12.817], [8.428, 6.353, 7.364], [4.487, 2.592, 9.019], [5.656, 6.439, 7.175], [0.672, 8.527, 10.86], [4.059, 3.789, 8.027], [3.593, 1.721, 11.619], [3.396, 1.936, 9.974], [7.544, 3.41, 9.415], [4.502, 2.638, 5.635], [7.608, 0.792, 7.567], [0.862, 3.185, 7.563], [8.03, 2.126, 8.438], [7.14, 7.705, 10.794], [1.481, 9.638, 13.085], [0.139, 4.479, 9.862], [9.959, 5.845, 7.605], [2.048, 3.235, 6.463], [8.48, 8.55, 10.53], [10.395, 0.1, 8.0], [5.919, 8.643, 11.353], [1.39, 3.783, 8.99], [3.802, 5.15, 5.831], [4.274, 9.671, 9.599], [4.29, 0.28, 11.89], [8.996, 0.065, 7.138], [0.76, 4.558, 13.787], [4.403, 4.14, 12.994], [0.916, 9.347, 7.739], [9.652, 4.652, 14.265], [5.953, 2.499, 9.494], [7.423, 6.524, 11.849], [6.688, 1.162, 6.251], [0.773, 4.808, 11.295], [2.917, 7.122, 7.347], [6.734, 7.069, 9.364], [6.348, 8.321, 22.115], [0.69, 6.372, 20.922], [0.844, 8.767, 21.181], [6.722, 0.215, 25.911], [6.212, 8.729, 18.433], [4.549, 1.839, 16.498], [8.651, 5.992, 24.271], [2.408, 0.712, 15.268], [4.722, 7.971, 19.867], [9.916, 3.951, 23.53], [9.154, 4.905, 21.149], [6.196, 1.284, 18.034], [9.696, 8.025, 20.112], [5.949, 10.434, 19.734], [2.729, 1.164, 20.161], [5.266, 6.646, 21.285], [0.118, 2.318, 22.589], [5.249, 5.792, 24.78], [9.98, 9.494, 18.753], [5.529, 2.364, 23.053], [3.46, 10.252, 21.725], [3.562, 9.383, 24.739], [7.06, 9.924, 21.218], [10.276, 5.868, 22.885], [7.588, 7.57, 23.565], [3.87, 2.485, 21.654], [6.289, 5.375, 20.014], [2.635, 10.004, 19.22], [6.634, 4.793, 25.755], [9.858, 1.141, 17.251], [0.354, 7.493, 24.035], [5.482, 9.834, 24.72], [2.827, 8.608, 20.563], [9.106, 7.562, 22.109], [7.395, 2.658, 23.821], [6.196, 6.002, 23.018], [7.949, 1.549, 19.236], [3.506, 7.549, 22.311], [1.973, 2.455, 23.656], [9.079, 10.064, 21.186], [2.726, 0.527, 23.483], [6.047, 7.862, 24.891], [1.269, 0.96, 21.643], [9.336, 9.706, 16.67], [3.889, 5.088, 21.172], [6.367, 0.247, 23.104], [4.607, 4.079, 23.758], [6.374, 2.895, 21.26], [3.495, 6.523, 25.283], [2.833, 4.068, 22.684], [2.34, 7.322, 18.674], [9.818, 0.869, 19.515], [8.53, 9.249, 24.182], [9.874, 0.783, 23.626], [6.524, 3.404, 18.616], [8.886, 2.379, 25.86], [10.217, 9.345, 14.904], [1.822, 5.618, 23.248], [4.442, 1.269, 24.307], [8.01, 3.51, 20.189], [7.371, 10.123, 17.515], [8.164, 0.908, 24.741], [5.868, 6.889, 17.559], [10.215, 9.294, 22.926], [8.288, 4.034, 24.956], [9.302, 2.222, 21.118], [1.172, 3.791, 21.331], [4.378, 4.592, 18.198], [2.445, 7.65, 24.038], [1.44, 9.582, 23.787], [3.673, 3.839, 16.36], [4.868, 3.684, 20.041], [2.911, 8.686, 16.286], [8.596, 4.569, 13.065], [7.629, 8.345, 19.839], [2.117, 7.254, 16.947], [3.064, 5.894, 16.238], [7.24, 2.178, 16.42], [8.163, 0.085, 15.13], [8.397, 7.858, 17.02], [10.386, 1.296, 14.06], [4.908, 10.168, 14.657], [8.031, 5.244, 17.367], [0.347, 2.9, 17.416], [9.644, 3.778, 18.883], [9.268, 6.029, 15.053], [1.614, 4.5, 18.802], [8.3, 1.836, 15.026], [1.079, 1.832, 19.09], [6.202, 5.144, 17.624], [9.585, 10.098, 12.26], [1.609, 2.344, 14.227], [0.326, 7.914, 16.791], [0.601, 5.59, 16.813], [7.41, 2.233, 13.664], [0.367, 4.866, 19.942], [3.934, 0.107, 15.944], [4.851, 10.008, 17.497], [4.315, 1.985, 19.116], [9.492, 6.395, 16.887], [5.736, 4.587, 16.052]]}, "structure_after_r2SCAN": {"cell_angstrom": [10.5, 10.5, 31.0], "elements": "Si O O Si Si Si Si O O Si Si O Si O O O O O O Si O O Si O O O O Si O Si O Si O O O O O O Si O O O Si O Si O Si Si O Si O Si Si O O Si O O O O O O O Si O Si O O O O O O O O O O Hf O O O O O O Hf Hf O Hf Hf Hf Hf O Hf O O Hf Hf Hf O O O O O O Hf Hf O O O O O O O Hf O O Hf O O O O O Hf O Hf O O O O O O O Hf O Hf O Hf Hf O O O Hf O Hf Hf O O O Mo O O O O O O O Sc O O O Mo O Mo O Sc O O O Mo Mo O O Mo O", "tags": "11100111110010101000110110011010100010101011100001110010100110110111010111121121121111111211121121112122112111212211122121112212122112112111221111111111111111111111111111111", "positions_angstrom": [[0.115, 10.139, 13.634], [5.894, 4.88, 13.094], [3.347, 8.323, 11.628], [3.596, 3.694, 6.479], [5.059, 10.08, 8.299], [7.297, 4.938, 12.227], [1.62, 5.328, 12.549], [9.682, 3.348, 15.354], [10.061, 6.327, 18.936], [1.797, 8.348, 12.092], [6.963, 6.134, 8.067], [6.933, 4.547, 8.357], [9.87, 9.414, 10.811], [4.485, 0.013, 5.089], [3.876, 3.582, 14.439], [4.47, 0.942, 7.603], [2.336, 1.911, 12.504], [0.477, 1.61, 7.746], [4.698, 9.013, 7.152], [1.615, 8.083, 6.938], [3.2, 4.998, 12.467], [10.352, 5.926, 9.17], [4.222, 6.594, 6.432], [9.257, 3.686, 9.789], [7.171, 4.0, 10.951], [10.227, 4.294, 7.088], [6.672, 10.283, 8.466], [4.539, 9.319, 11.182], [4.72, 2.847, 12.063], [5.058, 1.201, 6.086], [2.043, 3.075, 16.261], [3.952, 9.093, 5.688], [10.023, 10.471, 9.591], [4.401, 7.62, 5.152], [2.312, 8.982, 5.729], [0.42, 6.954, 6.866], [1.466, 6.913, 12.796], [8.428, 6.353, 7.364], [4.494, 2.591, 9.018], [5.656, 6.439, 7.175], [0.75, 8.532, 10.864], [4.059, 3.789, 8.027], [3.668, 1.696, 11.65], [3.429, 1.941, 10.012], [7.55, 3.408, 9.416], [4.502, 2.638, 5.635], [7.608, 0.792, 7.567], [0.862, 3.185, 7.563], [8.03, 2.126, 8.438], [7.203, 7.691, 10.794], [1.578, 9.587, 13.111], [0.146, 4.476, 9.864], [9.959, 5.845, 7.605], [2.048, 3.235, 6.463], [8.55, 8.531, 10.557], [10.395, 0.1, 8.0], [5.984, 8.629, 11.351], [1.39, 3.783, 8.99], [3.802, 5.15, 5.831], [4.298, 9.657, 9.607], [4.366, 0.254, 11.892], [8.996, 0.065, 7.138], [0.82, 4.537, 13.798], [4.471, 4.113, 13.02], [0.916, 9.347, 7.739], [9.723, 4.601, 14.296], [5.954, 2.517, 9.502], [7.491, 6.504, 11.845], [6.688, 1.162, 6.251], [0.799, 4.784, 11.297], [2.917, 7.122, 7.347], [6.77, 7.072, 9.368], [6.588, 8.265, 22.186], [0.906, 6.307, 20.991], [1.064, 8.704, 21.241], [6.956, 0.156, 25.99], [6.418, 8.664, 18.507], [4.681, 1.84, 16.579], [8.886, 5.933, 24.35], [2.524, 0.666, 15.403], [4.93, 7.893, 19.935], [10.15, 3.892, 23.609], [9.378, 4.838, 21.229], [6.423, 1.23, 18.119], [9.905, 7.941, 20.191], [6.141, 10.349, 19.813], [2.973, 1.096, 20.251], [5.496, 6.589, 21.366], [0.351, 2.254, 22.678], [5.484, 5.733, 24.86], [10.187, 9.408, 18.836], [5.761, 2.311, 23.135], [3.694, 10.182, 21.801], [3.797, 9.324, 24.818], [7.286, 9.874, 21.281], [10.509, 5.808, 22.972], [7.823, 7.511, 23.644], [4.104, 2.423, 21.742], [6.504, 5.322, 20.082], [2.891, 9.946, 19.301], [6.869, 4.734, 25.834], [10.056, 1.072, 17.347], [0.589, 7.434, 24.114], [5.716, 9.775, 24.8], [3.054, 8.544, 20.638], [9.335, 7.495, 22.188], [7.63, 2.599, 23.9], [6.425, 5.943, 23.092], [8.149, 1.459, 19.357], [3.744, 7.486, 22.391], [2.208, 2.396, 23.735], [9.308, 10.001, 21.27], [2.961, 0.468, 23.562], [6.282, 7.803, 24.97], [1.516, 0.902, 21.743], [9.522, 9.641, 16.738], [4.133, 5.021, 21.269], [6.602, 0.188, 23.182], [4.842, 4.02, 23.836], [6.61, 2.85, 21.35], [3.73, 6.464, 25.362], [3.07, 4.01, 22.774], [2.509, 7.286, 18.751], [10.032, 0.78, 19.591], [8.765, 9.19, 24.261], [10.109, 0.724, 23.705], [6.753, 3.342, 18.701], [9.121, 2.32, 25.939], [10.327, 9.25, 14.93], [2.057, 5.559, 23.327], [4.677, 1.21, 24.386], [8.24, 3.437, 20.268], [7.604, 10.064, 17.623], [8.399, 0.849, 24.82], [6.094, 6.823, 17.643], [10.453, 9.239, 23.001], [8.523, 3.976, 25.035], [9.564, 2.163, 21.179], [1.406, 3.745, 21.398], [4.594, 4.511, 18.27], [2.68, 7.592, 24.118], [1.675, 9.523, 23.866], [3.847, 3.839, 16.415], [5.099, 3.63, 20.116], [3.104, 8.678, 16.394], [8.64, 4.561, 13.116], [7.843, 8.294, 19.916], [2.308, 7.238, 17.019], [3.283, 5.893, 16.322], [7.409, 2.111, 16.498], [8.311, 0.01, 15.227], [8.602, 7.796, 17.093], [10.502, 1.215, 14.138], [5.031, 10.252, 14.69], [8.239, 5.169, 17.459], [0.58, 2.802, 17.53], [9.869, 3.706, 18.959], [9.383, 5.947, 15.159], [1.816, 4.449, 18.853], [8.446, 1.758, 15.077], [1.311, 1.743, 19.179], [6.408, 5.075, 17.691], [9.682, 10.068, 12.291], [1.732, 2.287, 14.31], [0.517, 7.875, 16.835], [0.819, 5.566, 16.842], [7.525, 2.136, 13.734], [0.587, 4.791, 20.023], [4.099, 0.118, 16.027], [5.104, 9.967, 17.507], [4.555, 1.914, 19.216], [9.701, 6.333, 16.964], [5.921, 4.551, 16.111]]}, "run_times": ["melt and quench of 2 cells with the learned potential PET-MAD, 64 runs (173 atoms): 3,276 to 6,754 s each on 4 vCPUs (AMD EPYC).", "r²SCAN relaxation, 128 runs (173 atoms): 110 to 1,056 s each on 16 vCPUs (AMD EPYC, Intel Xeon).", "HSE06 single point, 4 runs (173 atoms): 512 to 878 s each on 16 vCPUs (AMD EPYC, Intel Xeon)."]}